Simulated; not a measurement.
{"formula": "GdFeO3", "space_group": "Pnma", "property": "relaxed structure and ground state", "method": {"name": "vdW-DF3-opt2", "program": "VASP 6.6.1", "in_general": "The crystal is relaxed with density functional theory in VASP, a plane-wave PAW code, using vdW-DF3-opt2, a nonlocal van der Waals functional, with spin. DFT starts from a learned potential's guess (PET-MAD or PET-OMat) where that lies near the starting structure, and from the starting structure too where the guess goes far. A few collinear magnetic orders are tried wherever a moment survives, and the relaxation keeps the starting symmetry unless such an order lowers it. All this is at 0 K, for perfectly ordered crystals, without zero-point energy, spin–orbit coupling or a Hubbard U. VASP gives the energies, forces and stresses, and our own optimiser moves the atoms and the cell, with the stress corrected for the finite cutoff.", "caveats": ["This functional's exchange is a GGA's, which makes a magnetic insulator's gap far too narrow, or closes it. In our test rev-vdW-DF2 gave NiCl₂ 1.0 eV, where HSE06 gave 4.2."]}, "notes": ["This functional's exchange is a GGA's, which makes a magnetic insulator's gap far too narrow, or closes it. In our test rev-vdW-DF2 gave NiCl₂ 1.0 eV, where HSE06 gave 4.2."], "structure": {"cell": {"a": 5.645, "b": 7.616, "c": 5.307}, "sites": [["Gd", "4c", 0.0689, 0.25, 0.4818], ["Fe", "4a", 0, 0, 0], ["O", "4c", 0.4661, 0.25, 0.604], ["O", "8d", 0.1965, 0.5535, 0.6944]], "relaxed_in": "vdW-DF3-opt2", "starting_structure": "a measured one from the Crystallography Open Database", "before_relaxation": {"space_group": "Pnma", "cell": {"a": 5.609, "b": 7.669, "c": 5.349}, "sites": [["Gd", "4c", 0.0629, 0.25, 0.4846], ["Fe", "4a", 0, 0, 0], ["O", "4c", 0.4569, 0.25, 0.6116], ["O", "8d", 0.1979, 0.5521, 0.696]]}}, "values": {"volume_Å3_per_atom": 11.41, "density_g_per_cm3": 7.6, "formation_energy_eV_per_atom": -2.6, "band_gap_eV": 0.48, "least_direct_gap_eV": 0.48, "magnetic_order": "antiferromagnetic", "net_spin_moment_μB_per_formula_unit": 0.0, "largest_atomic_spin_moment_μB": 6.78}, "measured": ["Measured at an unlisted temperature: a = 5.609 Å, b = 7.669 Å and c = 5.349 Å (Blasco et al., Journal of Solid State Chemistry 179, 898, 2006; COD 1528359). The relaxed volume is 0.8% smaller. In the measured cell, the relaxed fractional coordinates put every atom within 0.07 Å of its measured place."], "notes_on_the_results": {"notes": ["Relaxed GdFeO₃: space group Pnma, 20 atoms in the primitive cell, 11.41 Å³ per atom, 7.60 g/cm³", "Neighbours: Gd has 8 O at 2.27 to 2.67 Å [1 more O at 3.16 Å]. Fe has 6 O (2 at 1.99, 2 at 2.01 and 2 at 2.04 Å) [FeO₆ octahedron]. O1 has 2 Fe at 1.99 Å (146° apart) and 2 Gd at 2.27 and 2.33 Å. O2 has 2 Fe at 2.01 and 2.04 Å (146° apart) and 3 Gd (1 at 2.31, 1 at 2.51 and 1 at 2.67 Å). The shortest Gd–Fe distance is 3.09 Å, Gd–Gd 3.74 Å and Fe–Fe 3.81 Å.", "Formation energy: −2.600 eV per atom, from hcp Gd (space group P6_3/mmc, antiferromagnetic in vdW-DF3-opt2, unlike the real metal), ferromagnetic bcc Fe (space group Im-3m) and O₂ molecules.", "Magnetism: antiferromagnetic, with no net moment. Fe spins are opposed in all of the Fe–Fe pairs at 3.81 Å and in all at 3.87 Å. Gd spins are opposed in all of the Gd–Gd pairs at 3.74 Å and in all at 3.89 Å. The spins form (011) layers 1.0 to 1.2 Å apart, two up and two down. The pairs of Fe spins that O bridges at over 140° are Fe–O–Fe at 3.81 Å (146°) and 3.87 Å (146°), all opposed. The moments within atomic spheres, whose radii are about 0.4 of each atom's shortest bond and so grow with it, are Gd ±6.78, Fe ±3.48 μB.", "This is the lowest state found from 51 collinear starts. On one structure close to the final one, rougher runs with fewer k-points give the states these energies in meV per Gd or Fe atom, by the share of pairs that are opposed: this order (all of Fe–Fe at 3.79 Å, all at 3.85 Å, all of Gd–Gd at 3.72 Å and half of Fe–Gd at 3.07 Å), −59; all of Fe–Fe at 3.79 Å, all at 3.85 Å, none of Gd–Gd at 3.72 Å and half of Fe–Gd at 3.07 Å, −58; half of Fe–Fe at 3.79 Å, half at 3.85 Å, half of Gd–Gd at 3.72 Å and half of Fe–Gd at 3.07 Å, −33; Fe opposed to Gd (none of Fe–Fe at 3.79 Å, none at 3.85 Å, none of Gd–Gd at 3.72 Å and all of Fe–Gd at 3.07 Å), −4.7; parallel (2.7 μB on Fe), 0. With each relaxed and with the full k-points, this state lies 51 meV per Gd or Fe atom below parallel spins. The list leaves out further states, from −20 up. In the list, the states at −33, −4.7 and 0 are metals.", "Band gap (vdW-DF3-opt2): 0.48 eV, direct, at the zone-boundary point k = (0, 0.5, 0.5). Here k is in the reciprocal axes of the conventional cell."]}, "run_times": {"this_calculation": ["VASP, vdW-DF3-opt2 single point, 64 runs (spin-polarised): from 3.2 min (20 atoms, 24 k-points, light settings) to 6.6 h (40 atoms, 108 k-points) on 32 vCPUs, summing to 39 h.", "The learned potential PET-OMat, finite-difference Hessian to precondition DFT's relaxation, 18 runs: from 9 s to 17 s (both of those: 20 atoms) on 4 vCPUs, summing to 3.8 min.", "VASP, vdW-DF3-opt2 relaxation, 18 runs (spin-polarised): from 10 min (20 atoms, 54 k-points, 4 steps) to 8.2 h (40 atoms, 48 k-points, 8 steps) on 32 vCPUs, summing to 28 h.", "VASP, vdW-DF3-opt2 single point with band energies (20 atoms, 96 k-points, bands at 181 k-points, spin-polarised): 38 min on 32 vCPUs (Intel Xeon).", "Together these used 2154 vCPU-hours."]}}